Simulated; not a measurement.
{"formula": "La2AgCuO2Se2", "space_group": "P-4m2", "property": "Bader charges", "method": {"name": "r²SCAN, with Bader's analysis of the density", "program": "our DFT code", "known_error": "In our tests on over 100 crystals, our DFT code's and VASP's mean charges of an element differed by 0.01 e in the median, and by about 0.3 e at most, in perchlorates, where our DFT code's match a calculation with all the electrons."}, "notes": ["A Bader charge is not an oxidation state: in a salt it's usually smaller, and in an alloy it also counts how the atoms share the space.", "Our own script averages the atoms' charges, and gives any maximum of the density on a bond between two like atoms of a non-metal or metalloid to those atoms.", "The remaining notes are on the crystal's structure and ground state.", "r²SCAN binds monovalent Cu in oxides too weakly against divalent Cu and the metal, by about 0.1 eV for each Cu atom in our test against measurement. So it makes Cu₂O unstable against CuO and Cu, though the real one is stable.", "r²SCAN puts Cu's and Ag's filled d levels too high, so such a compound's gap is typically 0.6 to 1.1 eV too narrow, and can close."], "structure": {"cell": {"a": 4.096, "c": 9.142}, "sites": [["Ag", "1a", 0, 0, 0], ["La", "2g", 0, 0.5, 0.3664], ["Cu", "1b", 0.5, 0.5, 0], ["O", "1c", 0.5, 0.5, 0.5], ["O", "1d", 0, 0, 0.5], ["Se", "2g", 0, 0.5, 0.8163]], "relaxed_in": "r²SCAN", "starting_structure": "a calculated one from the Open Quantum Materials Database"}, "values": {"mean_charges_e": {"Ag": 0.2, "La": 2.05, "Cu": 0.38, "O": -1.35, "Se": -0.99}, "mean_basin_volumes_Å3": {"Ag": 18.9, "La": 19.6, "Cu": 14.5, "O": 13.2, "Se": 27.2}}, "ground_state": {"method": "r²SCAN", "program": "our DFT code", "energy_above_hull_meV_per_atom": 29, "magnetic_order": "none"}, "run_times": {"this_property": ["Our DFT code, r²SCAN single point with Bader charges (8 atoms, 256 k-points): 20 s on 4 vCPUs (AMD EPYC)."]}}